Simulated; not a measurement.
{"formula": "K2AuP", "space_group": "Cmcm", "property": "point defect", "of": {"defect": "Sr on K's site"}, "method": {"name": "HSE06 supercell at one k-point, with the atoms held where r²SCAN+rVV10 left them after a search in PBEsol, and corrected for its size", "program": "VASP 6.6.1, with our DFT code for the band gap and the permittivities, and pydefect 0.10.1 for the correction"}, "notes": ["Charges from +1 to −1 were calculated, in a supercell of 48 atoms whose images lie 9.7 Å apart. There, at one mean-value k-point, away from Γ, VASP relaxed ten defect structures with PBEsol, and then, with r²SCAN+rVV10, the best at each charge that the defect held. A relaxation stops, often at its first step in the second functional, once it is predicted to gain under 4 meV more in the first or 8 meV in the second, and that gain is counted. One that runs out of steps may have up to 50 meV left. The size correction (after Kumagai and Oba) uses a static permittivity of 7.5 to 15.5 by axis.", "Only the nearest neighbours are listed, so longer bonds may be left out.", "A shallow level's depth isn't the hybrid's own, since the model takes its mass and permittivity from the study in r²SCAN.", "The remaining notes are on the crystal's structure and ground state.", "The gap in r²SCAN+rVV10 is typically 20 to 30% too narrow, by our tests."], "caution": "Some of these results are doubtful; see the notes after them.", "structure": {"cell": {"a": 9.68, "b": 7.396, "c": 6.086}, "sites": [["K", "8g", 0.1716, 0.3541, 0.25], ["Au", "4a", 0, 0, 0], ["P", "4c", 0, 0.7485, 0.25]], "relaxed_in": "r²SCAN+rVV10", "starting_structure": "a measured one from the Crystallography Open Database"}, "values": {"host_band_gap_eV": 1.49, "stable_charges": [1, 0], "transition_levels": [{"charges": "+1/0", "above_valence_band_eV": 1.46, "below_conduction_band_eV": 0.04, "kind": "shallow donor"}]}, "ground_state": {"method": "r²SCAN+rVV10", "program": "our DFT code", "energy_above_hull_meV_per_atom": 0, "magnetic_order": "none"}, "notes_on_the_results": {"notes": ["VASP then ran HSE06 on two of the defect's structures and on the perfect cell, with the atoms held. Those are the states that were stable in r²SCAN or might become so, and the hybrid hasn't tested any other charge. The valence-band top is the perfect cell's highest level, moved by r²SCAN's step from its k-point to the true top, and the gap of 1.5 eV is HSE06's by our DFT code. These values leave out spin–orbit coupling, which narrows the ground state's gap by 0.10 eV.", "As the Fermi level rises through the gap, the defect's charge goes from +1 to 0. (+1/0) is shallow: no deeper state of its electron was found, and a hydrogen-like model with a calculated band mass of 0.3 free-electron masses binds it by roughly 0.035 eV. No negative state was found to be stable in the gap.", "Counting from the valence-band top, the study from r²SCAN+rVV10's energies, in the same gap, has (+1/0) shallow, about 0.035 eV from the conduction-band bottom by a hydrogen-like model.", "At a charge of +1, it has 4 P at 3.10 to 3.28 Å, 4 Au at 3.30 to 3.73 Å and 5 K at 3.47 to 3.87 Å, where K had 4 P at 3.27 to 3.55 Å, 5 K at 3.32 to 3.73 Å and 4 Au at 3.45 to 3.69 Å.", "In HSE06 some of the charge is in a band at a charge of 0, so that state is left out.", "At a charge of −1 the extra electrons spread widely from each of the search's usual starting structures that settled in PBEsol, whose conduction band lies too low. So four distorted starting structures were relaxed again at a k-point where that band lies 0.50 eV higher. None gave a settled structure with those electrons localised in the gap. A DX centre isn't ruled out.", "These further numbers aren't settled. A state at a charge of 0 isn't counted, since some of the charge is in a band. If it is counted, then by HSE06's own states, at +1 and 0, (+1/0) lies 0.27 eV inside the conduction band. The energy of so spread an electron depends on the cell. At its one k-point, the perfect crystal's lowest empty level lies 0.62 eV above the conduction-band bottom, and the electron gains up to 0.10 eV by exchange with itself."], "on_the_method": {"known_error": "Twenty donors' levels were 0.13 eV from measured ones on average, but the eight deeper than 0.1 eV were 0.3 off and the worst 1.2."}}, "run_times": {"this_property": ["Our DFT code, r²SCAN single point, 2 runs (8 atoms): 8 s (48 k-points) and 9 s (180 k-points) on 4 vCPUs (AMD EPYC).", "Our DFT code, r²SCAN single point with band energies, 2 runs (8 atoms, 48 k-points): 8 s (bands at 8 k-points) and 9 s (bands at 70 k-points) on 4 vCPUs (AMD EPYC).", "Our DFT code, HSE06 single point with band energies (8 atoms, 105 k-points, bands at 1 k-point): 71 s on 16 vCPUs (AMD EPYC).", "Our DFT code, r²SCAN single point with band energies (8 atoms, 105 k-points, bands at 4 k-points): 8 s on 4 vCPUs (AMD EPYC).", "Our DFT code, r²SCAN DFPT Γ-point phonons, permittivity and Born charges with their ground state (8 atoms, 5×5×5 k-mesh, further k-points of its own for the field's response): 44 s on 16 vCPUs (AMD EPYC).", "pydefect, finite-size charge corrections, 10 runs: 2 to 3 s each on 4 vCPUs, summing to 23 s.", "Its runs, timed or not, include those on the perfect crystal, and the semilocal search for the defect's structures."]}}